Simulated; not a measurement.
{"formula": "Ba7Mg", "space_group": "Fm-3m", "property": "Bader charges", "method": {"name": "r²SCAN, with Bader's analysis of the density", "program": "our DFT code", "known_error": "In our tests on over 100 crystals, our DFT code's and VASP's mean charges of an element differed by 0.01 e in the median, and by about 0.3 e at most, in perchlorates, where our DFT code's match a calculation with all the electrons."}, "notes": ["Sites are numbered by element in the order of the structure's list, and are given only where an element's atoms differ by 0.05 e or more.", "A Bader charge is not an oxidation state: in a salt it's usually smaller, and in an alloy it also counts how the atoms share the space.", "Our own script averages the atoms' charges, and gives any maximum of the density on a bond between two like atoms of a non-metal or metalloid to those atoms."], "caution": "Some of these results are doubtful; see the notes after them.", "structure": {"cell": {"a": 12.397}, "sites": [["Ba", "4a", 0, 0, 0], ["Ba", "24d", 0, 0.25, 0.25], ["Mg", "4b", 0.5, 0.5, 0.5]], "relaxed_in": "r²SCAN", "starting_structure": "a calculated one from the Alexandria database"}, "values": {"mean_charges_e": null}, "ground_state": {"method": "r²SCAN", "program": "our DFT code", "energy_above_hull_meV_per_atom": 75, "magnetic_order": "antiferromagnetic"}, "notes_on_the_results": {"notes": ["A run for this analysis departs from the ground state's: a moment differs by 0.22 μB. So one of the two isn't converged, or they are in different states. For that reason its figures, which follow, don't count as the crystal's values.", "Bader charges, in e, as each element's mean: Ba +0.28 and Mg −1.54.", "The density has maxima away from the nuclei, whose 0.44 electrons per formula unit belong to no atom.", "Where an element's atoms differ, their charges by site are: Ba1 −0.08 and Ba2 +0.32 to +0.37.", "The atoms' regions have mean volumes, in Å³, of: Ba 55.3 and Mg 79.8. They leave out 2% of the cell, where the density is under 0.001 electrons per bohr³ or belongs to no atom.", "The remaining notes are on the crystal's structure and ground state.", "DFT often gives a metal weak moments that the real one lacks, so this one's may not be real.", "In its magnetic order, a distortion shifts atoms by up to 0.05 Å, which is averaged out in the structure that is given."]}, "run_times": {"this_property": ["Our DFT code, r²SCAN single point with Bader charges, 2 runs (16 atoms, 108 k-points, spin-polarised): 12 to 23 min each on 16 vCPUs (AMD EPYC)."]}}